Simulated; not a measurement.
{"formula": "Zn3BeS4", "space_group": "I-42m", "property": "point defect", "of": {"defect": "interstitial H"}, "method": {"name": "r²SCAN supercell at one k-point, searched from several starting structures in PBEsol, corrected for its size, and set against HSE06's band edges", "program": "VASP 6.6.1, with our DFT code for the band edges and the permittivity, and pydefect 0.10.1 for the correction", "known_error": "Hydrogen's levels were 0.07 eV from measured ones on average in eight semiconductors, though in wide gaps it came out deep where a shallow state is also seen; formation energies were 0.5 eV off for Schottky and Frenkel pairs, nearly all in halides, and a like calculation of neutral oxygen vacancies was 0.8 eV off."}, "notes": ["Charges from +1 to −1 were calculated, in a supercell of 48 atoms whose images lie 9.8 Å apart. There, at one mean-value k-point, away from Γ, VASP relaxed ten defect structures with PBEsol, and then, with r²SCAN, the best at each charge that the defect held. A relaxation stops, often at its first step in the second functional, once it is predicted to gain under 4 meV more in the first or 8 meV in the second, and that gain is counted. One that runs out of steps may have up to 50 meV left. The size correction (after Kumagai and Oba) uses a static permittivity of 8.2 to 8.3 by axis.", "H₂ is taken as no richer than at 1000 K and 1 bar, and all else is at 0 K. Steam and hydrogen's other gaseous compounds are counted only as solids at 0 K, so in a crystal that hydrogen reduces easily the true formation energy is higher.", "Only its likeliest places were calculated, so a lower one may have been missed. Only the nearest neighbours are listed, so longer bonds may be left out. HSE06 often makes so wide a gap too narrow, by a few tenths of an eV or, in the widest, by over 2 eV, so levels may lie further from one edge or both than is given, and one just inside the true gap may be missed. The edges' error also passes into the formation energies of charged states, and of those with a shallow or localised carrier.", "The remaining notes are on the crystal's structure and ground state.", "The gap in r²SCAN is typically 20 to 30% too narrow, by our tests."], "structure": {"cell": {"a": 5.262, "c": 10.485}, "sites": [["Zn", "2a", 0, 0, 0], ["Zn", "4d", 0, 0.5, 0.25], ["Be", "2b", 0, 0, 0.5], ["S", "8i", 0.2329, 0.2329, 0.382]], "relaxed_in": "r²SCAN", "starting_structure": "a calculated one from the Alexandria database"}, "values": {"host_band_gap_eV": 4.0, "stable_charges": [1, -1], "transition_levels": [{"charges": "+1/-1", "above_valence_band_eV": 2.14, "below_conduction_band_eV": 1.86}], "formation_energy_with_fermi_level_at_valence_band_top_eV": {"+1": 0.41, "0": 3.12, "-1": 4.69}, "formation_energy_with_fermi_level_in_mid_gap_eV": 2.42, "growth_for_these_energies": {"favours_the_defect": "most", "chemical_potentials_from_elements_at_0_K_eV": {"H": -0.71}, "in_equilibrium_with": ["H₂ gas at 1000 K and 1 bar"]}}, "ground_state": {"method": "r²SCAN", "program": "our DFT code", "energy_above_hull_meV_per_atom": 12, "magnetic_order": "none"}, "notes_on_the_results": {"notes": ["Aligned by the mean electrostatic potential, HSE06's valence-band top lies 0.46 eV below r²SCAN's, and its conduction-band bottom 0.16 eV above r²SCAN's, whose gap is 3.38 eV with the supercell's settings. Unless it is said below, a deep level stays put while those edges move, so its depth changes by that edge's shift.", "The level (+1/−1) takes more than one electron at once (negative U), and there the charge 0 lies 0.56 eV higher.", "At a charge of +1, it has 1 S at 1.35 Å. At a charge of −1, it has 1 Be at 1.41 Å and 1 Zn at 1.92 Å, and one Be atom has moved 0.9 Å towards it."]}, "run_times": {"this_property": ["Our DFT code, r²SCAN single point (8 atoms, 75 k-points): 5 s on 4 vCPUs (AMD EPYC).", "Our DFT code, HSE06 single point with band energies (8 atoms, 32 k-points, bands at 1 k-point): 16 s on 16 vCPUs (AMD EPYC).", "Our DFT code, r²SCAN single point with band energies (8 atoms, 147 k-points, bands at 4 k-points): 6 s on 4 vCPUs (AMD EPYC).", "Our DFT code, r²SCAN DFPT Γ-point phonons, permittivity and Born charges with their ground state (8 atoms, 75 k-points, further k-points of its own for the field's response): 39 s on 4 vCPUs (AMD EPYC).", "pydefect, finite-size charge corrections, 10 runs: 1 to 2 s each on 4 vCPUs (AMD EPYC), summing to 17 s.", "Its runs, timed or not, include those on the perfect crystal, and any on an element, but not those behind its hull of competing phases."]}}